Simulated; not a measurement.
{"formula": "La2AgSi3", "space_group": "Imm2", "property": "orbital make-up of the electronic states", "method": {"name": "r²SCAN, with Löwdin's projections of the states", "program": "our DFT code", "known_error": "In our tests on 61 crystals, our DFT code and VASP agreed within 0.05 eV on a centre and 1 point on a share nine times in ten, but another choice of orbitals often changes a share by 10 to 60% of itself, and typically moves a centre by 0.1 eV, or by 0.3 for an early metal's d and 0.7 for a metal's p."}, "notes": ["Our DFT code projects the states on free atoms' orbitals, made orthogonal by Löwdin's method, and our own script averages over energy, so counts and shares are approximate.", "A shell's centre is the mean energy of the middle 80% of its filled states, over all its element's atoms, and its marks are the means around their 10% and 90% points. Its count includes its share of the bonds, so a formally empty shell has one too.", "Energies are from the Fermi level, and states are counted down to −12 eV, or −17 for La 5d and Si 3p. A shell may have gaps between its marks, so its centre is a mean and needn't be a level. Weight in a distant band can pull a mark far out, and the centre too.", "Densities of states are of both spins, and are converged to about 5%, except beside narrow peaks and in dips. Those at the Fermi level are averaged over about 0.1 eV, so beside a steep edge they take in its tail.", "The rest of the states lies in shells that aren't named, such as most elements' outer s, or in no orbital, as between the atoms. Most metals' empty p shells aren't projected on, so their neighbours' counts and shares take in part of that weight.", "The d shell of La is wide enough to take in part of the neighbours' states, so its weight in the filled states and at the Fermi level can be too high.", "The f shell of La is empty in the free atom, so its count is mixed in from other states, and its weight in the filled states and at the Fermi level depends much on the projection."], "values": {"filled_shells": {"La 5d": {"electrons_per_atom": 2.2, "centre_eV": -2.32, "lower_mark_eV": -7.4, "upper_mark_eV": -0.3}, "La 4f": {"electrons_per_atom": 0.2, "centre_eV": -1.83, "lower_mark_eV": -5.9, "upper_mark_eV": -0.2}, "Ag 4d": {"electrons_per_atom": 9.7, "centre_eV": -5.64, "lower_mark_eV": -6.4, "upper_mark_eV": -4.6}, "Si 3p": {"electrons_per_atom": 2.9, "centre_eV": -3.06, "lower_mark_eV": -7.1, "upper_mark_eV": -0.9}}, "states_at_the_fermi_level_per_eV_per_atom": 0.49, "mean_states_per_eV_per_atom_in_ranges_from_the_fermi_level": {"−1.5 to 0 eV": 0.51, "−0.3 to 0 eV": 0.48, "0 to 0.3 eV": 0.47, "0 to 1.5 eV": 0.47}, "shares_at_the_fermi_level_percent": {"La 5d": 53, "Si 3p": 21, "La 4f": 5, "Ag 4d": 2, "the rest": 19}, "states_at_the_fermi_level_per_eV_per_atom_of_its_element": {"La 5d": 0.79, "La 4f": 0.08, "Ag 4d": 0.049, "Si 3p": 0.21}}, "structure": {"cell": {"a": 4.197, "b": 4.427, "c": 14.549}, "sites": [["La", "2a", 0, 0, 0], ["La", "2b", 0, 0.5, 0.2622], ["Ag", "2a", 0, 0, 0.5916], ["Si", "2a", 0, 0, 0.4202], ["Si", "2b", 0, 0.5, 0.6751], ["Si", "2b", 0, 0.5, 0.8371]], "relaxed_in": "r²SCAN", "starting_structure": "a guess, made by putting other elements into another crystal's structure, and relaxing or resizing it with learned potentials"}, "ground_state": {"method": "r²SCAN", "program": "our DFT code", "energy_above_hull_meV_per_atom": 23, "magnetic_order": "none"}, "notes_on_the_results": {"notes": ["Within 1.5 eV of the Fermi level the density of states, per eV and atom and averaged over about 0.1 eV, is highest (0.84) at +1.45 eV. Within 1.5 eV of the Fermi level it is lowest (0.23) at +0.40 eV.", "The remaining notes are on the crystal's structure and ground state.", "The crystal lies 23 meV per atom above another structure of this formula, one from OQMD in space group Fmmm."]}, "run_times": {"this_property": ["Our DFT code, r²SCAN single point with density of states (6 atoms, 9×9×9 k-mesh, 16×16×16 k-mesh for the density of states): 39 s on 16 vCPUs (AMD EPYC)."]}}